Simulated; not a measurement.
{"formula": "SrSn5Te6", "space_group": "C2/m", "property": "lattice thermal conductivity", "of": {"temperature_K": 300}, "method": {"name": "harmonic phonons by finite displacements in r²SCAN+rVV10", "program": "Our DFT code for the forces and phonopy 4.13 for the interpolation, with our own scripts for the force constants and sums", "known_error": "In our tests of r²SCAN, 11 of 136 crystals with a measured structure had an imaginary mode, and in 7 crystals whose lowest mode was at 20i to 73i cm⁻¹, VASP's lay within 9 cm⁻¹ of it."}, "notes": ["The values leave out spin–orbit coupling.", "The remaining notes are on the crystal's structure and ground state.", "Without spin–orbit coupling, a narrow gap in r²SCAN+rVV10 of a compound of Sb, Te, Hg or Tl can be too wide as well as too narrow.", "With spin–orbit coupling a gap in r²SCAN+rVV10 is usually too narrow, so it needn't be nearer the real one than the gap without."], "caution": "Some of these results are doubtful; see the notes after them.", "structure": {"cell": {"a": 7.846, "b": 13.583, "c": 7.837, "beta": 109.47}, "sites": [["Sr", "2a", 0, 0, 0], ["Sn", "2d", 0, 0.5, 0.5], ["Sn", "4g", 0, 0.3327, 0], ["Sn", "4h", 0, 0.1638, 0.5], ["Te", "4i", 0.2581, 0, 0.7485], ["Te", "8j", 0.2443, 0.3292, 0.745]], "relaxed_in": "r²SCAN+rVV10", "starting_structure": "a calculated one from the Alexandria database"}, "values": {"conductivity_W_per_m_K": null}, "ground_state": {"method": "r²SCAN+rVV10", "program": "our DFT code", "energy_above_hull_meV_per_atom": 29, "magnetic_order": "none"}, "notes_on_the_results": {"notes": ["No conductivity was calculated, since the Boltzmann equation needs every phonon to be real.", "There are imaginary modes at 1 of the 6 wavevectors that were calculated. The lowest calculated mode is 21i cm⁻¹ at Γ. It has 58% of its kinetic energy on Sn and 42% on Te. Sn moves furthest. So the crystal would probably distort at 0 K, unless zero-point motion prevents it. Heat can make such a structure stable, which harmonic phonons can't show."]}, "run_times": {"this_property": ["Our DFT code, r²SCAN+rVV10 single point, 99 runs: from 14 s (12 atoms, 192 k-points) to 4.7 min (24 atoms, 96 k-points) on 16 vCPUs, summing to 2.8 h.", "Our DFT code, r²SCAN DFPT permittivity and Born charges with their ground state (12 atoms, 5×5×5 k-mesh, 8×8×8 k-mesh for the density and further k-points of its own for the field's response): 29 min on 16 vCPUs (Intel Xeon).", "phonopy, phonon spectrum and thermal properties from given force constants (12 atoms): 3 s on 4 vCPUs (AMD EPYC).", "phonopy, phonon density of states from given force constants (12 atoms): 2 s on 4 vCPUs (AMD EPYC).", "Together these used 53 vCPU-hours."]}}